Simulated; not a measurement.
{"formula": "Sr4AgAuN", "space_group": "Cmcm", "property": "orbital make-up of the electronic states", "method": {"name": "r²SCAN, with Löwdin's projections of the states", "program": "our DFT code", "known_error": "In our tests on 61 crystals, our DFT code and VASP agreed within 0.05 eV on a centre and 1 point on a share nine times in ten, but another choice of orbitals often changes a share by 10 to 60% of itself, and typically moves a centre by 0.1 eV, or by 0.3 for an early metal's d and 0.7 for a metal's p."}, "notes": ["Our DFT code projects the states on free atoms' orbitals, made orthogonal by Löwdin's method, and our own script averages over energy, so counts and shares are approximate.", "A shell's centre is the mean energy of the middle 80% of its filled states, over all its element's atoms, and its marks are the means around their 10% and 90% points. Its count includes its share of the bonds, so a formally empty shell has one too.", "What a shell has below the lowest energy that is counted, as in the 2s bands of N, O and F, is left out, so its count can be short.", "Energies are from the Fermi level, and states are counted down to −12 eV. A shell may have gaps between its marks, so its centre is a mean and needn't be a level. Weight in a distant band can pull a mark far out, and the centre too.", "Densities of states are of both spins, and are converged to about 5%, except beside narrow peaks and in dips. Those at the Fermi level are averaged over about 0.1 eV, so beside a steep edge they take in its tail.", "The rest of the states lies in shells that aren't named, such as most elements' outer s, or in no orbital, as between the atoms. Most metals' empty p shells aren't projected on, so their neighbours' counts and shares take in part of that weight.", "The empty d shell of Sr is projected on for the shares, and not for the counts.", "The d shell of Sr is wide enough to take in part of the neighbours' states, so its weight at the Fermi level can be too high.", "These states are calculated without spin–orbit coupling, which would split Au 5d."], "structure": {"cell": {"a": 7.275, "b": 15.979, "c": 7.244}, "sites": [["Sr", "4c", 0, 0.0834, 0.25], ["Sr", "4c", 0, 0.413, 0.25], ["Sr", "8d", 0.25, 0.25, 0], ["Ag", "4c", 0, 0.6127, 0.25], ["Au", "4c", 0, 0.8825, 0.25], ["N", "4c", 0, 0.2499, 0.25]], "relaxed_in": "r²SCAN", "starting_structure": "a calculated one from the Alexandria database"}, "values": {"filled_shells": {"Ag 4d": {"electrons_per_atom": 9.9, "centre_eV": -4.87, "lower_mark_eV": -5.0, "upper_mark_eV": -4.8}, "Au 5d": {"electrons_per_atom": 9.9, "centre_eV": -4.4, "lower_mark_eV": -4.5, "upper_mark_eV": -4.3}, "N 2p": {"electrons_per_atom": 4.9, "centre_eV": -1.66, "lower_mark_eV": -2.3, "upper_mark_eV": -0.8}}, "states_at_the_fermi_level_per_eV_per_atom": 0.44, "mean_states_per_eV_per_atom_in_ranges_from_the_fermi_level": {"−1.5 to 0 eV": 0.46, "−0.3 to 0 eV": 0.63, "0 to 0.3 eV": 0.32, "0 to 1.5 eV": 0.64}, "shares_at_the_fermi_level_percent": {"Sr 4d": 55, "N 2p": 5, "Au 5d": 1, "the rest": 38}, "states_at_the_fermi_level_per_eV_per_atom_of_its_element": {"Sr 4d": 0.43, "Ag 4d": 0.014, "Au 5d": 0.023, "N 2p": 0.17}}, "ground_state": {"method": "r²SCAN", "program": "our DFT code", "energy_above_hull_meV_per_atom": 79, "magnetic_order": "none"}, "notes_on_the_results": {"notes": ["Within 1.5 eV of the Fermi level the density of states, per eV and atom and averaged over about 0.1 eV, is highest (1.38) at +1.00 eV. It stays above half of that from +0.63 to +1.23 eV. Within 1.5 eV of the Fermi level it is lowest (0.18) at the upper end of that range."]}, "run_times": {"this_property": ["Our DFT code, r²SCAN single point with density of states, 2 runs (14 atoms, 180 k-points, 900-point k-mesh for the density of states): 45 to 51 s each on 16 vCPUs (AMD EPYC).", "Of these, the runs added for the analysis of the shells (methods run: r²SCAN) used 12 vCPU-minutes.", "Of these, the runs added for the analysis of the Fermi level (methods run: r²SCAN) used 14 vCPU-minutes.", "A calculation may also rest on runs that weren't added for it."]}}